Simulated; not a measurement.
{"material": "amorphous SiO₂/largely crystalline HfO₂ with an oxide layer of Tm, at 10.9×10¹⁴ cations/cm²", "family": "thinner and thicker dipole layers between amorphous silica and largely crystalline hafnia", "design": {"dopant": "Tm", "codopant": null, "share": 50, "cations": 12}, "added_cations_1e14_per_cm2": {"Tm": 10.88}, "method": "Learned potentials made this structure. NEP89 quenched the two films, and PET-MAD relaxed them, and then, with every mass set to 25 u, melted the middle of the stack at 5000 K, held it at 3200 K for 4.5 ps, cooled it to 1400 K in 9 ps and then to 100 K, and relaxed it. r²SCAN in our DFT code at 500 eV (PAW, Γ point, dipole correction) then relaxed it for up to 12 steps, towards 0.12 eV/Å. Atoms tagged 0 stayed where the potentials put them, and those tagged 2 moved as one body. The undoped stacks' and crystalline oxides' values were calculated beforehand in our DFT code, with the same PAW files. A threshold shift is the vacuum step of a blank, which is the same stack with a layer of HfO₂, less this stack's. The learned potential is poor for open 4f shells, so it melted Lu in place of Tm, and only the DFT relaxation tells the two apart. There Tm is trivalent, with its 4f electrons held in the core, so their levels are left out of the gap. The blank's layer has as many cations as this one. What HSE06 adds to the blank is taken from a blank with eight. No cell was tested for whether bonds still join the silica to the hafnia.", "check_against_measurements": "At this dose the method failed its check. With La, Al and Y, mean shifts from the blank were 0.37 V off, where predicting no shift gives 0.29, though the three came out in the measured order. From the stack with no layer, which wasn't the check's zero, they were 0.20 V off. The measured values were interpolated or scaled from other doses, and the other elements and quantities are unchecked at this one. No measured shift was compared for Tm.", "limits": "There is no silicon channel, gate metal or fixed charge, and the layer was put at the interface by hand. The potentials have no explicit long-range electrostatics. PET-MAD's energies favour large dipoles more than r²SCAN's do, so it probably exaggerates differences between layers. The slab's free faces can set its gap. The melt's height is fixed by an assumed volume for each oxide, which the added thickness mostly repeats.", "note": "This is one small glass. Its step scatters from glass to glass by 0.6 to 1.2 V, depending on the layer, so only the mean of many is a prediction. A state's shares are as our DFT code divides it among the atoms, and another division would give other shares.", "caution": "Some of these results are doubtful; see the notes after them.", "zero_of_the_shifts": "The blank only adds HfO₂ to HfO₂, which should shift nothing, yet its vacuum step lies 0.41 ± 0.05 V from that of the stack with no layer, for an unknown cause. So the zero of these shifts is unsure by about that much, and those from the blank were mostly more negative than the measured ones. This layer's mean shift is negative from the blank and positive from the stack with no layer, so the calculation doesn't show which way it moves a threshold.", "threshold_shift_of_all_cells_V": {"mean": -0.392, "standard_error": 0.08, "cells": 128, "mean_from_the_stack_with_no_layer": 0.018}, "r2SCAN": {"vacuum_step_hafnia_less_silica_eV": -0.376, "slab_gap_eV": 3.644, "highest_filled_state_shares": {"Si": 0.0, "O": 0.95, "Hf": 0.05, "Tm": 0.0}, "lowest_empty_state_shares": {"Si": 0.05, "O": 0.6, "Hf": 0.09, "Tm": 0.27}, "threshold_shift_V": -1.618, "largest_force_left_eV_per_angstrom": 0.227, "dopants": {"Tm": {"effective_coordination_number": 5.3, "oxygen_bond_angstrom": 2.221, "share_of_its_oxygens_on_Si": 0.49, "share_of_its_oxygens_on_Hf": 0.4}}, "Si_O_Si_bridges": 40, "oxygens_on_one_Si": 16, "O_O_bonds": 0}, "structure_from_the_learned_potentials": {"cell_angstrom": [10.5, 10.5, 30.0], "elements": "Si Si Si O O Si O Si O O O O O Si O Si O Si O O O Si O O Si O O O O O Si Si Si O Si Si O Si O O O O Si O Si O O O O O Si Si O O O Si Si O O O Si O O Si O O O O O O O O O O Hf O Hf Hf Hf O O Hf O O O O O O Hf Hf O Hf Hf O O Hf Hf O O Hf Hf Hf O O O Hf O Hf O Hf Hf O O O O O Hf O O Hf O O O O O O O O O O Hf O O O O O Hf O O Hf O O O Hf O Tm O Tm O O Tm O O Tm O O Tm O O O O Tm O Tm Tm O O Tm Tm O O O Tm Tm", "tags": "011111111000010101011101111100100011001111100111110000000001000010010111211122221121122112212122121221212111221211121122111121211211222121222221111111111111111111111111111111", "positions_angstrom": [[6.223, 4.49, 6.421], [5.285, 4.357, 9.111], [8.852, 2.317, 10.755], [5.081, 1.731, 12.706], [10.433, 7.211, 10.382], [2.59, 5.524, 9.47], [1.184, 4.838, 9.091], [3.263, 5.613, 12.505], [3.1, 5.196, 10.975], [4.187, 0.811, 5.77], [7.568, 8.087, 5.872], [6.368, 3.982, 7.949], [7.666, 4.291, 5.673], [5.055, 7.623, 13.962], [9.73, 7.758, 7.353], [3.941, 0.836, 11.862], [4.166, 2.169, 7.964], [8.402, 0.495, 14.93], [9.373, 4.705, 7.607], [9.885, 5.739, 18.768], [2.522, 1.288, 12.392], [5.749, 9.103, 11.647], [4.89, 8.663, 6.225], [1.816, 5.679, 13.21], [9.154, 7.032, 11.375], [6.03, 5.595, 9.923], [7.834, 7.286, 10.5], [9.935, 1.523, 11.604], [3.679, 10.112, 8.064], [10.27, 10.38, 7.081], [7.388, 0.029, 9.309], [9.988, 9.17, 8.094], [6.169, 7.696, 6.681], [6.127, 0.39, 8.246], [6.414, 7.15, 9.754], [5.789, 1.581, 14.241], [9.416, 6.224, 5.323], [9.2, 7.764, 5.818], [9.595, 3.5, 9.925], [3.853, 4.993, 8.57], [6.256, 8.41, 13.074], [1.437, 8.955, 11.443], [1.248, 8.15, 10.042], [8.571, 9.499, 8.772], [10.389, 3.931, 8.62], [4.05, 4.387, 13.201], [8.061, 1.443, 9.654], [6.244, 3.129, 14.43], [2.413, 7.139, 9.525], [9.296, 8.098, 12.622], [9.216, 4.729, 5.977], [3.746, 9.859, 6.444], [6.428, 7.874, 8.304], [5.076, 3.48, 5.815], [2.205, 9.547, 5.903], [0.645, 10.102, 5.747], [0.906, 2.618, 6.078], [0.977, 9.071, 8.715], [0.717, 1.18, 5.275], [5.185, 3.259, 10.252], [3.995, 2.358, 6.344], [5.842, 6.102, 6.382], [2.51, 2.918, 5.952], [4.596, 0.791, 8.727], [4.207, 0.871, 10.275], [0.59, 2.769, 7.698], [10.373, 3.712, 5.401], [6.788, 10.006, 10.773], [10.183, 8.895, 5.052], [9.247, 5.635, 12.166], [7.851, 3.069, 11.829], [5.305, 7.944, 10.625], [10.04, 4.529, 23.126], [8.106, 1.352, 16.3], [8.374, 4.436, 19.884], [10.405, 8.574, 18.444], [1.291, 0.394, 23.419], [6.54, 8.302, 24.515], [3.036, 3.056, 24.518], [6.54, 9.776, 23.126], [8.379, 7.138, 16.761], [9.769, 1.876, 20.844], [6.54, 1.804, 22.933], [10.456, 3.71, 20.319], [4.984, 8.339, 20.544], [4.788, 1.759, 24.891], [1.29, 1.764, 24.891], [3.194, 3.873, 19.253], [6.694, 1.725, 20.857], [10.04, 3.058, 24.518], [3.041, 9.779, 23.132], [8.786, 7.454, 18.642], [6.537, 3.054, 24.517], [4.797, 9.101, 17.673], [1.29, 7.012, 24.891], [10.043, 8.307, 24.52], [4.579, 10.045, 19.533], [3.04, 1.806, 22.932], [9.764, 1.191, 14.361], [4.79, 0.392, 23.417], [4.788, 5.641, 23.411], [7.083, 2.234, 17.795], [6.543, 7.052, 22.929], [4.787, 5.843, 20.978], [8.286, 1.759, 24.889], [1.283, 10.029, 18.818], [6.13, 0.844, 18.96], [1.313, 4.825, 19.39], [8.291, 7.009, 24.884], [1.289, 5.646, 23.415], [6.659, 7.181, 20.858], [1.286, 4.206, 24.944], [0.892, 3.754, 17.605], [2.83, 6.428, 18.886], [7.027, 5.991, 19.224], [4.788, 4.2, 24.939], [3.712, 10.003, 16.384], [1.593, 5.911, 21.126], [10.046, 1.808, 22.934], [3.041, 8.305, 24.518], [10.386, 7.004, 15.112], [5.191, 5.904, 17.46], [4.96, 0.63, 21.23], [0.124, 3.898, 14.878], [8.288, 4.202, 24.94], [8.245, 5.847, 21.32], [10.042, 9.779, 23.131], [2.674, 9.078, 19.984], [8.584, 2.168, 19.129], [6.539, 4.526, 23.126], [3.12, 7.232, 20.752], [3.022, 4.892, 16.102], [4.791, 7.007, 24.884], [3.039, 7.056, 22.931], [10.05, 7.058, 22.932], [8.246, 0.542, 21.296], [8.289, 5.641, 23.413], [7.75, 8.492, 19.943], [3.037, 4.528, 23.129], [8.29, 0.391, 23.418], [4.792, 9.449, 24.943], [8.288, 9.451, 24.943], [1.292, 9.454, 24.948], [5.003, 4.859, 19.125], [5.309, 3.239, 17.305], [6.329, 4.785, 15.968], [2.184, 8.776, 16.917], [9.126, 3.973, 13.382], [3.15, 0.622, 18.149], [8.636, 9.429, 15.221], [0.834, 7.596, 13.268], [4.028, 7.003, 12.851], [1.119, 9.392, 14.258], [3.139, 2.849, 17.367], [8.215, 5.172, 14.814], [0.394, 0.349, 17.219], [9.723, 5.266, 16.447], [2.142, 2.067, 15.638], [7.102, 0.664, 13.965], [6.376, 3.478, 19.678], [4.166, 8.383, 15.076], [5.821, 3.695, 12.122], [8.158, 3.157, 21.417], [3.454, 6.866, 16.874], [0.094, 2.153, 16.279], [4.832, 0.914, 15.342], [7.994, 4.073, 17.318], [8.162, 7.391, 14.525], [0.725, 0.269, 12.661], [6.0, 6.555, 14.7], [0.734, 0.637, 20.342], [4.428, 9.832, 12.236], [2.263, 3.869, 14.51], [0.137, 8.967, 16.112]]}, "structure_after_r2SCAN": {"cell_angstrom": [10.5, 10.5, 30.0], "elements": "Si Si Si O O Si O Si O O O O O Si O Si O Si O O O Si O O Si O O O O O Si Si Si O Si Si O Si O O O O Si O Si O O O O O Si Si O O O Si Si O O O Si O O Si O O O O O O O O O O Hf O Hf Hf Hf O O Hf O O O O O O Hf Hf O Hf Hf O O Hf Hf O O Hf Hf Hf O O O Hf O Hf O Hf Hf O O O O O Hf O O Hf O O O O O O O O O O Hf O O O O O Hf O O Hf O O O Hf O Tm O Tm O O Tm O O Tm O O Tm O O O O Tm O Tm Tm O O Tm Tm O O O Tm Tm", "tags": "011111111000010101011101111100100011001111100111110000000001000010010111211122221121122112212122121221212111221211121122111121211211222121222221111111111111111111111111111111", "positions_angstrom": [[6.223, 4.49, 6.421], [5.33, 4.398, 9.123], [9.115, 2.075, 10.629], [5.508, 1.892, 12.605], [10.536, 7.003, 10.448], [2.619, 5.512, 9.406], [1.216, 4.829, 9.03], [3.627, 5.581, 12.4], [3.136, 5.248, 10.916], [4.187, 0.811, 5.77], [7.568, 8.087, 5.872], [6.368, 3.982, 7.949], [7.666, 4.291, 5.673], [5.444, 7.574, 13.816], [9.73, 7.758, 7.353], [4.256, 1.067, 11.89], [4.166, 2.169, 7.964], [8.86, 0.516, 14.698], [9.373, 4.705, 7.607], [10.525, 5.669, 18.608], [2.864, 1.593, 12.498], [5.926, 9.258, 11.638], [4.89, 8.663, 6.225], [2.259, 5.645, 13.248], [9.171, 6.744, 11.365], [6.066, 5.664, 9.952], [7.946, 7.343, 10.473], [10.25, 1.076, 11.126], [3.679, 10.112, 8.064], [10.27, 10.38, 7.081], [7.44, 0.098, 9.246], [9.988, 9.17, 8.094], [6.169, 7.696, 6.681], [6.127, 0.39, 8.246], [6.495, 7.226, 9.777], [6.268, 1.678, 14.076], [9.416, 6.224, 5.323], [9.2, 7.764, 5.818], [9.752, 3.437, 9.976], [3.904, 4.974, 8.541], [6.534, 8.502, 12.979], [1.57, 8.88, 11.355], [1.265, 8.064, 9.988], [8.571, 9.499, 8.772], [10.389, 3.931, 8.62], [4.521, 4.36, 12.934], [8.181, 1.507, 9.424], [6.959, 3.182, 14.229], [2.438, 7.123, 9.37], [9.543, 7.615, 12.704], [9.216, 4.729, 5.977], [3.746, 9.859, 6.444], [6.428, 7.874, 8.304], [5.076, 3.48, 5.815], [2.205, 9.547, 5.903], [0.645, 10.102, 5.747], [0.906, 2.618, 6.078], [0.977, 9.071, 8.715], [0.717, 1.18, 5.275], [5.374, 3.306, 10.266], [3.995, 2.358, 6.344], [5.842, 6.102, 6.382], [2.51, 2.918, 5.952], [4.596, 0.791, 8.727], [4.269, 0.942, 10.281], [0.59, 2.769, 7.698], [10.373, 3.712, 5.401], [6.931, 10.181, 10.766], [10.183, 8.895, 5.052], [8.726, 5.274, 11.926], [8.197, 2.641, 11.845], [5.438, 8.122, 10.606], [10.697, 4.402, 22.911], [8.677, 1.378, 16.079], [9.015, 4.332, 19.661], [11.076, 8.544, 18.431], [1.948, 0.267, 23.204], [7.196, 8.176, 24.301], [3.692, 2.929, 24.303], [7.196, 9.65, 22.912], [9.072, 7.331, 16.77], [10.419, 1.785, 20.655], [7.196, 1.677, 22.718], [11.089, 3.604, 20.11], [5.592, 8.191, 20.243], [5.444, 1.633, 24.676], [1.946, 1.638, 24.676], [3.797, 3.825, 19.0], [7.346, 1.598, 20.668], [10.696, 2.931, 24.304], [3.698, 9.652, 22.918], [9.493, 7.43, 18.66], [7.193, 2.928, 24.303], [5.458, 9.143, 17.4], [1.946, 6.886, 24.677], [10.699, 8.18, 24.305], [5.219, 9.944, 19.32], [3.697, 1.68, 22.718], [10.104, 1.318, 14.003], [5.446, 0.266, 23.203], [5.444, 5.514, 23.197], [7.686, 2.175, 17.652], [7.199, 6.926, 22.714], [5.373, 5.723, 20.768], [8.942, 1.633, 24.674], [1.946, 10.023, 18.7], [6.781, 0.747, 18.762], [1.924, 4.762, 19.219], [8.947, 6.883, 24.67], [1.946, 5.519, 23.2], [7.237, 7.043, 20.663], [1.942, 4.08, 24.73], [1.459, 3.761, 17.388], [3.266, 6.409, 18.667], [7.602, 5.87, 19.032], [5.445, 4.074, 24.724], [4.247, 9.99, 16.213], [2.227, 5.789, 20.957], [10.702, 1.682, 22.72], [3.697, 8.178, 24.303], [10.974, 6.969, 15.108], [5.665, 5.891, 17.321], [5.618, 0.485, 21.023], [0.522, 3.814, 14.693], [8.944, 4.075, 24.726], [8.902, 5.764, 21.079], [10.699, 9.652, 22.916], [3.319, 9.009, 19.813], [9.253, 2.073, 18.89], [7.195, 4.4, 22.911], [3.726, 7.143, 20.541], [3.661, 4.671, 15.795], [5.448, 6.881, 24.67], [3.695, 6.929, 22.716], [10.707, 6.932, 22.717], [8.908, 0.44, 21.076], [8.945, 5.514, 23.199], [8.33, 8.418, 19.87], [3.693, 4.402, 22.915], [8.946, 0.264, 23.203], [5.448, 9.323, 24.728], [8.945, 9.324, 24.729], [1.948, 9.328, 24.733], [5.642, 4.73, 18.942], [5.925, 3.229, 17.18], [6.829, 4.77, 15.866], [2.731, 8.777, 16.776], [9.235, 3.721, 13.499], [3.751, 0.577, 17.983], [9.187, 9.485, 15.027], [1.193, 7.544, 13.187], [4.437, 6.954, 12.698], [1.42, 9.396, 14.116], [3.731, 2.818, 17.086], [8.717, 5.272, 14.849], [0.905, 0.326, 17.165], [10.338, 5.261, 16.334], [2.536, 1.963, 15.517], [7.469, 0.607, 13.859], [7.009, 3.349, 19.507], [4.552, 8.311, 14.93], [6.436, 3.927, 11.891], [8.81, 3.05, 21.203], [3.897, 6.724, 16.641], [0.533, 2.138, 16.252], [5.268, 1.128, 15.221], [8.597, 4.03, 17.198], [8.535, 7.428, 14.621], [1.105, 0.304, 12.539], [6.428, 6.53, 14.549], [1.449, 0.569, 20.28], [4.652, 10.03, 12.296], [2.683, 3.624, 14.204], [0.606, 8.923, 16.096]]}, "notes_on_the_results": {"known_limit": "Where our DFT code holds a lanthanide's 4f shell in the core, it uses pslibrary's PAW files with an added f projector. That projector was set by agreement with VASP, so a repeat in VASP isn't wholly independent. "}, "run_times": ["melt and quench of 2 cells with the learned potential PET-MAD, 64 runs (174 atoms): 3,238 to 5,021 s each on 4 vCPUs (AMD EPYC).", "r²SCAN relaxation in our DFT code, 128 runs (174 atoms): 156 to 1,093 s each on 16 vCPUs (AMD EPYC, Intel Xeon).", "HSE06 single point in our DFT code, 4 runs (174 atoms): 609 to 1,750 s each on 16 vCPUs (AMD EPYC, Intel Xeon)."]}